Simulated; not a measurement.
{"formula": "KCa2(HPO4)(H2PO4)3·2H2O", "space_group": "P1", "property": "surface energy and band edges", "of": {"face": "(1 1 2)", "terminations": ["half a plane of H, with H at 0.33 Å, O at 0.46 Å, KH (out of KH3) at 0.66 Å and O at 0.90 Å beneath it as cut", "2 H (out of KH3), with O at 0.38 Å, H at 0.47 Å, half a plane of H at 0.62 Å and O at 0.87 Å beneath it as cut"]}, "method": {"name": "r²SCAN on a slab", "program": "dft"}, "notes": ["The cut isn't flat, but goes round some atoms.", "The slab's two sides differ, so its energy and stress are their means, and any pair of numbers is in the order of the terminations.", "The slab is bare and stoichiometric. A learned potential (PET-OMat) chose its cut and starting positions, from which r²SCAN relaxed it, with its middle held.", "The remaining notes are on the crystal's structure and ground state.", "The gap in r²SCAN is typically 20 to 30% too narrow, by our tests."], "caution": "Some of these results are doubtful; see the notes after them.", "structure": {"cell": {"a": 5.65, "b": 6.231, "c": 12.24, "alpha": 76.39, "beta": 84.56, "gamma": 65.21}, "sites": [["K", "1a", -0.0097, -0.0017, 0.0141], ["Ca", "1a", 0.5106, 0.6839, 0.5696], ["Ca", "1a", 0.513, 0.2771, 0.3705], ["H", "1a", 0.1303, 0.056, 0.2669], ["H", "1a", 0.1415, 0.3958, 0.6577], ["H", "1a", 0.2859, 0.3084, 0.1684], ["H", "1a", 0.4679, 0.0413, 0.1713], ["H", "1a", 0.4682, 0.0083, 0.9491], ["H", "1a", 0.486, 0.4714, 0.9648], ["H", "1a", 0.5412, 0.9192, 0.7639], ["H", "1a", 0.7862, 0.6779, 0.7738], ["H", "1a", 0.8747, 0.5687, 0.2787], ["H", "1a", 0.8881, 0.9171, 0.6717], ["H", "1a", 0.9564, 0.4946, 0.9875], ["P", "1a", 0.0083, 0.7701, 0.3708], ["P", "1a", 0.0139, 0.193, 0.5655], ["P", "1a", 0.3326, 0.3723, 0.8333], ["P", "1a", 0.6259, 0.6149, 0.1093], ["O", "1a", 0.0413, 0.5788, 0.2993], ["O", "1a", 0.048, 0.947, 0.6502], ["O", "1a", 0.0637, 0.5307, 0.8686], ["O", "1a", 0.2577, 0.6623, 0.4367], ["O", "1a", 0.2694, 0.1251, 0.5041], ["O", "1a", 0.3664, 0.1529, 0.2208], ["O", "1a", 0.3766, 0.4147, 0.7077], ["O", "1a", 0.3779, 0.0937, 0.8724], ["O", "1a", 0.4149, 0.5672, 0.0634], ["O", "1a", 0.5509, 0.3911, 0.8949], ["O", "1a", 0.5851, 0.8811, 0.0653], ["O", "1a", 0.6404, 0.5484, 0.237], ["O", "1a", 0.6618, 0.8097, 0.7185], ["O", "1a", 0.7534, 0.8393, 0.4327], ["O", "1a", 0.763, 0.3026, 0.5005], ["O", "1a", 0.9035, 0.4464, 0.0681], ["O", "1a", 0.9764, 0.0145, 0.2832], ["O", "1a", 0.9777, 0.3863, 0.6364]], "relaxed_in": "r²SCAN", "starting_structure": "a calculated one from the Materials Project", "slab": {"atoms": 180, "thickness_A": 20.9, "surface_cell": {"a": 6.42, "b": 14.18, "gamma": 87.2}}}, "values": {"mean_surface_energy_J_per_m2": null, "ionisation_energy_eV": null, "electron_affinity_eV": null}, "ground_state": {"method": "r²SCAN", "program": "dft", "energy_above_hull_meV_per_atom": 1, "magnetic_order": "none"}, "notes_on_the_results": {"notes": ["More than 3.5 Å below the face, neighbouring atoms move 0.6 Å against each other as the slab relaxes, so it may no longer be a piece of this crystal. So its figures are unreliable, and none is given as a value.", "The cut breaks 2.2 Ca–O (2.30 to 2.33 Å) and 2.2 K–O (2.66 to 2.86 Å) bonds per nm², besides 1.1 H–O (1.42 Å) contacts and 7.7 H···O (1.53 to 1.84 Å) hydrogen bonds, for the two new faces together."], "on_the_method": {"known_error": "None applies, since it gives no value."}}, "run_times": {"this_property": ["The learned potential PET-OMat, first guess at the structure, which DFT may not use (36 atoms): 23 s on 4 vCPUs (AMD EPYC).", "The learned potential PET-OMat, screening and relaxations of candidate slabs, 7 runs: from 3.5 min (at most 128 atoms, 1 face) to 18 min (at most 128 atoms, 14 faces) on 16 vCPUs (AMD EPYC), summing to 53 min.", "r²SCAN single point, 16 runs: from 13 s (36 atoms, 48 k-points) to 2.0 min (180 atoms, 8 k-points, cell with vacuum) on 16 vCPUs (AMD EPYC), summing to 13 min.", "r²SCAN relaxation in a fixed cell, 3 runs (6 k-points, cell with vacuum): from 1.7 min (108 atoms, 12 steps) to 2.8 min (180 atoms, 11 steps) on 16 vCPUs (AMD EPYC), summing to 6.6 min.", "r²SCAN single point with band energies, 2 runs: 10 s (36 atoms, 24 k-points, bands at 1 k-point) and 3.8 min (180 atoms, 8 k-points, bands at 17 k-points, cell with vacuum) on 16 vCPUs (AMD EPYC).", "r²SCAN single point with band energies (36 atoms, 18 k-points, bands at 1 k-point): 21 s on 4 vCPUs (AMD EPYC).", "HSE06 single point with band energies (36 atoms, 18 k-points, bands at 2 k-points): 29 s on 16 vCPUs (AMD EPYC).", "Together these used 21 vCPU-hours.", "These runs were for 7 cuts of its faces together."]}}